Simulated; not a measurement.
{"formula": "Ti2CoGa3", "space_group": "P6_3/mmc", "property": "Bader charges", "method": {"name": "r²SCAN, with Bader's analysis of the density", "program": "our DFT code", "known_error": "In our tests on over 100 crystals, our DFT code's and VASP's mean charges of an element differed by 0.01 e in the median, and by about 0.3 e at most, in perchlorates, where our DFT code's match a calculation with all the electrons."}, "notes": ["A Bader charge is not an oxidation state: in a salt it's usually smaller, and in an alloy it also counts how the atoms share the space.", "Our own script averages the atoms' charges, and gives any maximum of the density on a bond between two like atoms of a non-metal or metalloid to those atoms.", "Electrons between the atoms, as in an electride, count as an atom's unless the density has a maximum there.", "The remaining notes are on the crystal's structure and ground state.", "r²SCAN puts the magnetic metals Cr, Fe and Co too low in energy beside many of their compounds, so one that has been made can seem unstable, most of all where that element is among its competing phases.", "r²SCAN can give a metal moments that are too large, or that the real one lacks, and can choose the wrong order."], "structure": {"cell": {"a": 5.041, "c": 7.834}, "sites": [["Ti", "4f", "1/3", "2/3", 0.0626], ["Co", "2a", 0, 0, 0], ["Ga", "6h", 0.8314, 0.6628, 0.25]], "relaxed_in": "r²SCAN", "starting_structure": "a calculated one from the Alexandria database"}, "values": {"mean_charges_e": {"Ti": 1.18, "Co": -0.71, "Ga": -0.55}, "mean_basin_volumes_Å3": {"Ti": 11.9, "Co": 14.7, "Ga": 15.9}}, "ground_state": {"method": "r²SCAN", "program": "our DFT code", "energy_above_hull_meV_per_atom": 52, "magnetic_order": "ferromagnetic"}, "run_times": {"this_property": ["Our DFT code, r²SCAN single point with Bader charges (12 atoms, 700 k-points, spin-polarised): 20 s on 16 vCPUs (AMD EPYC)."]}}